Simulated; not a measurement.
{"formula": "Na3FePd2O6", "space_group": "P-1", "property": "electric field gradients and quadrupole couplings", "method": {"name": "r²SCAN+U (U = 2.5 eV on Fe)", "program": "dft", "known_error": "In our tests on 74 crystals, none a known magnet or with a U, 83 quadrupole couplings lay typically 10% from the measured ones, but small ones can be far off, and in four salts with nearly degenerate d orbitals Fe's Mössbauer splittings were mostly 1.6 to 3 times too large."}, "notes": ["The gradients are for atoms at rest. Vzz is the tensor's principal value of largest size. A coupling is the size of eQVzz/h, for the isotope's tabulated quadrupole moment Q (Stone, IAEA, INDC(NDS)-0833, 2021). A site's number counts its element's sites in the structure's order.", "The gradients are those of the magnetic state, whose order, uneven filling of the orbitals or slight distortion can give a site a gradient or an asymmetry that the structure's symmetry forbids. Where it makes a site's atoms differ, the largest is given. An NQR line leaves out the hyperfine field of that order, which would split it.", "The remaining notes are on the crystal's structure and ground state.", "r²SCAN+U can choose the wrong magnetic order, or give one to a crystal that really has none."], "caution": "Some of these results are doubtful; see the notes after them.", "values": {"sites": {"Na1": {"Vzz_1e21_V_per_m2": -0.71, "asymmetry": 0.88, "Vzz_axis": "at 52° to its shortest bond (to O)", "isotope": "23Na", "quadrupole_coupling_size_MHz": 1.77, "highest_NQR_line_MHz": 0.995}, "Na2": {"Vzz_1e21_V_per_m2": -0.65, "asymmetry": 0.46, "Vzz_axis": "at 45° to its shortest bond (to O)", "isotope": "23Na", "quadrupole_coupling_size_MHz": 1.65, "highest_NQR_line_MHz": 0.851}, "Fe": {"Vzz_1e21_V_per_m2": 6.37, "asymmetry": 0.54}, "Pd": {"Vzz_1e21_V_per_m2": null}, "O1": {"Vzz_1e21_V_per_m2": 6.97, "asymmetry": 0.55, "isotope": "17O", "quadrupole_coupling_size_MHz": 4.32, "highest_NQR_line_MHz": 1.23}, "O2": {"Vzz_1e21_V_per_m2": 6.35, "asymmetry": 0.77, "isotope": "17O", "quadrupole_coupling_size_MHz": 3.93, "highest_NQR_line_MHz": 1.08}, "O3": {"Vzz_1e21_V_per_m2": -6.89, "asymmetry": 0.28, "isotope": "17O", "quadrupole_coupling_size_MHz": 4.27, "highest_NQR_line_MHz": 1.26}}}, "structure": {"cell": {"a": 5.332, "b": 5.334, "c": 5.535, "alpha": 72.2, "beta": 80.48, "gamma": 63.19}, "sites": [["Na", "1a", 0, 0, 0], ["Na", "2i", 0.3412, 0.3274, 0.004], ["Fe", "1g", 0, 0.5, 0.5], ["Pd", "2i", 0.3314, 0.8324, 0.5013], ["O", "2i", 0.0214, 0.7375, 0.7147], ["O", "2i", 0.309, 0.5894, 0.2897], ["O", "2i", 0.3321, 0.1027, 0.7021]], "relaxed_in": "r²SCAN+U (U = 2.5 eV on Fe)", "starting_structure": "a calculated one from the Alexandria database"}, "ground_state": {"method": "r²SCAN+U", "program": "dft", "energy_above_hull_meV_per_atom": 79, "magnetic_order": "antiferromagnetic"}, "notes_on_the_results": {"notes": ["In 10²¹ V/m², Vzz comes out as −7.56 (asymmetry 0.52) at Pd. That isn't given as a value, since it's what is left of large parts that cancel, on which our codes have disagreed.", "Where the asymmetry is near 1, Vzz's sign and axis say little.", "The remaining notes are on the crystal's structure and ground state.", "The crystal's relaxation began in space group C2/m with 12 atoms in the primitive cell, and didn't keep that symmetry.", "A non-collinear magnetic order, of which none was calculated, is likely to be lower.", "The crystal has moments on Pd, which has no U, and in our tests on such compounds the gap in r²SCAN+U was typically a third of HSE06's."]}, "run_times": {"this_property": ["r²SCAN+U single point with electric field gradients (24 atoms, 360 k-points, spin-polarised): 76 s on 16 vCPUs (Intel Xeon)."]}}